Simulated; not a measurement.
{"formula": "Sr3LaMn2Ti2O12", "space_group": "R-3m", "property": "band gap", "method": {"name": "HSE06, without phonons or spin–orbit coupling", "program": "dft", "known_error": "In our tests on 44 magnetic insulators of 3d metals, HSE06 missed the measured gap, mostly an edge of absorption, by 0.7 eV on average, and was usually too wide."}, "notes": ["Whether the gap is direct is judged in the zone of the magnetic cell, which is twice as large as the crystal's primitive cell and folds its bands.", "The remaining notes are on the crystal's structure and ground state.", "r²SCAN+U can choose the wrong magnetic order, or give one to a crystal that really has none."], "caution": "The crystal's structure or ground state is in some doubt; see the notes after the results.", "structure": {"cell": {"a": 5.497, "c": 26.894}, "sites": [["Sr", "3a", 0, 0, 0], ["Sr", "6c", 0, 0, 0.2489], ["La", "3b", 0, 0, 0.5], ["Mn", "6c", 0, 0, 0.1254], ["Ti", "6c", 0, 0, 0.3753], ["O", "9d", 0.5, 0, 0.5], ["O", "9e", 0.5, 0, 0], ["O", "18h", 0.1646, 0.8354, 0.5817]], "relaxed_in": "r²SCAN+U (U = 1.7 eV on Mn and 1.4 eV on Ti)", "starting_structure": "a calculated one from the Alexandria database"}, "values": {"band_gap_eV": 1.93, "gap_type": "indirect", "least_direct_gap_eV": 1.97, "sizes_of_the_largest_moments_within_atomic_spheres_μB": {"Mn": 2.98, "O": 0.12}}, "ground_state": {"method": "r²SCAN+U", "program": "dft", "energy_above_hull_meV_per_atom": 16, "band_gap_eV": 1.27, "magnetic_order": "antiferromagnetic"}, "notes_on_the_results": {"notes": ["The remaining notes are on the crystal's structure and ground state.", "Another structure of this formula, one from the Materials Project in space group P1, lies 5 meV per atom below the crystal.", "In its magnetic order, a distortion strains the crystal by up to 1.5% and shifts atoms by up to 0.10 Å, which is averaged out in the structure that is given."]}, "run_times": {"this_property": ["HSE06 single point with band energies (40 atoms, 16 k-points, bands at 6 k-points, spin-polarised): 2.4 min on 16 vCPUs (AMD EPYC)."]}}